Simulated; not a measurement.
{"formula": "ZrGe2F8", "space_group": "C2/m", "property": "relaxed structure and formation energy", "method": {"name": "r²SCAN+rVV10", "program": "dft", "known_error": "On layered crystals in our tests, it missed measured formation enthalpies by 0.08 eV per atom and volumes by 1.9% on average; but in 131 F-rich crystals, r²SCAN+rVV10, mostly without a U, made every volume smaller than the measured one, by 6% on average. Its competing phases and elements may have used any of our builds. Put on one zero, their energies agreed within 0.13 meV per atom in nine of ten, but about one magnetic run in fifty ended in another state."}, "notes": ["A learned potential took the relaxation's first steps, and DFT finished it. No distortion of lower symmetry was looked for, except any that an order of spins or orbitals brings, so the crystal may be unstable against one.", "The hull is built from a list of measured and predicted phases of these elements, in the same method. Most of those were relaxed by a learned potential and then loosely by DFT, which in a few left the potential's cell as it was.", "In our tests the cohesive energies of 22 transition metals missed by 0.4 eV per atom on average, and a compound carries its elements' errors in proportion.", "A label such as F1 counts that element's sites, in the structure's order.", "Our list of phases has no other structure of this formula, so none was compared.", "The gap of a halide in r²SCAN+rVV10 is typically 25 to 35% too narrow, by our tests."], "caution": "Some of these results are doubtful; see the notes after them.", "values": {"formation_energy_eV_per_atom": -2.992, "energy_above_hull_meV_per_atom": 78, "cohesive_energy_eV_per_atom": 4.92, "band_gap_eV": 4.7, "gap_is_direct": false, "least_direct_gap_eV": 4.81, "density_g_per_cm3": 3.9, "volume_Å3_per_atom": 15.05, "magnetic_order": "none", "dimensions_of_bonding": 2, "is_polar": false, "nearest_neighbours_Å": {"Ge–F": 1.83, "Zr–F": 2.01}, "neighbours": {"Zr": "6 F (4 at 2.01 and 2 at 2.04 Å) [ZrF₆ octahedron]", "Ge": "5 F (1 at 1.83 and 4 at 2.10 to 2.36 Å)", "F1": "1 Zr at 2.04 Å and 1 Ge at 2.10 Å (Zr–F–Ge 142°)", "F2": "2 Ge at 1.83 and 2.36 Å (108° apart)", "F3": "1 Zr at 2.01 Å and 1 Ge at 2.22 Å (Zr–F–Ge 143°)"}, "shortest_distances_of_other_pairs_Å": {"Ge–Ge": 3.42, "Zr–Ge": 3.91}, "lowest_mixture_of_other_formulas": [{"formula": "Ge3F8", "space_group": "P2_1/c", "share_of_atoms": 0.5, "formation_energy_eV_per_atom": -2.425, "structure_is_from": "the Materials Project"}, {"formula": "ZrF4", "space_group": "P2_1/c", "share_of_atoms": 0.455, "formation_energy_eV_per_atom": -4.088, "structure_is_from": "the Materials Project"}, {"formula": "Ge", "share_of_atoms": 0.045}], "energy_above_that_mixture_meV_per_atom": 78}, "structure": {"cell": {"a": 9.225, "b": 7.263, "c": 5.099, "beta": 104.2}, "sites": [["Zr", "2a", 0, 0, 0], ["Ge", "4i", 0.3564, 0, 0.715], ["F", "4i", 0.1318, 0, 0.7325], ["F", "4i", 0.3838, 0, 0.0834], ["F", "8j", 0.1283, 0.1972, 0.2183]], "relaxed_in": "r²SCAN+rVV10", "before_relaxation": {"source": "a calculated one from the Alexandria database", "space_group": "C2/m", "cell": {"a": 9.777, "b": 7.431, "c": 5.316, "beta": 106.59}, "sites": [["Zr", "2a", 0, 0, 0], ["Ge", "4i", 0.3532, 0, 0.7358], ["F", "4i", 0.1343, 0, 0.7647], ["F", "4i", 0.3991, 0, 0.1074], ["F", "8j", 0.1226, 0.1967, 0.2247]]}}, "notes_on_the_results": {"notes": ["In a separate calculation of its elastic constants at 0 K, a strain lowered the structure's energy, so it came out mechanically unstable. These values are for it undistorted.", "Through its 6 F, Zr shares corners with 6 Ge. Through its 5 F, Ge shares an edge with 1 Ge, and corners with 3 Zr.", "The strongest bonds, judged by their lengths, form layers, and the shortest contact between those is F–F at 2.95 Å.", "The formation energy is relative to ω-Zr (lower in r²SCAN+rVV10 than its usual form), diamond Ge and F₂ molecules.", "No moments survive from a start with parallel spins.", "The band gap is indirect, from a point near k = (0.7, 0, −0.35) to the zone-boundary point k = (0.5, 0.5, −0.5). The least direct gap lies at a point near k = (0.56, 0, −0.39). Here k is in the reciprocal axes of the conventional cell."]}, "run_times": {"relaxation_and_ground_state": ["The learned potential PET-MAD, first guess at the structure, which DFT may not use (11 atoms): 17 s on 4 vCPUs (Intel Xeon).", "r²SCAN+rVV10 single point (11 atoms, 60 k-points, spin-polarised): 12 s on 4 vCPUs (AMD EPYC).", "r²SCAN+rVV10 relaxation, 2 runs (11 atoms): 7 s (256 k-points, 2 steps) and 9 s (60 k-points, 11 steps) on 16 vCPUs (AMD EPYC).", "r²SCAN+rVV10 single point with band energies, 2 runs (11 atoms, 60 k-points): 6 s (bands at 88 k-points) and 7 s (bands at 118 k-points) on 16 vCPUs (AMD EPYC).", "Together these used 9.7 vCPU-minutes."]}}